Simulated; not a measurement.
{"formula": "Zr4IrGa", "space_group": "I422", "property": "Bader charges", "method": {"name": "r²SCAN, with Bader's analysis of the density", "program": "our DFT code", "known_error": "In our tests on over 100 crystals, our DFT code's and VASP's mean charges of an element differed by 0.01 e in the median, and by about 0.3 e at most, in perchlorates, where our DFT code's match a calculation with all the electrons."}, "notes": ["A Bader charge is not an oxidation state: in a salt it's usually smaller, and in an alloy it also counts how the atoms share the space.", "Our own script averages the atoms' charges, and gives any maximum of the density on a bond between two like atoms of a non-metal or metalloid to those atoms.", "Electrons between the atoms, as in an electride, count as an atom's unless the density has a maximum there.", "The values leave out spin–orbit coupling."], "caution": "The crystal's structure or ground state is in some doubt; see the notes after the results.", "values": {"mean_charges_e": {"Zr": 0.89, "Ir": -2.25, "Ga": -1.3}, "mean_basin_volumes_Å3": {"Zr": 18.5, "Ir": 26.1, "Ga": 20.3}}, "structure": {"cell": {"a": 6.669, "c": 5.409}, "sites": [["Zr", "8j", 0.1602, 0.6602, 0.25], ["Ir", "2a", 0, 0, 0], ["Ga", "2b", 0, 0, 0.5]], "relaxed_in": "r²SCAN", "starting_structure": "a calculated one from the Alexandria database"}, "ground_state": {"method": "r²SCAN", "program": "our DFT code", "energy_above_hull_meV_per_atom": 53, "magnetic_order": "none"}, "notes_on_the_results": {"notes": ["The remaining notes are on the crystal's structure and ground state.", "Another structure of this formula, one from Alexandria in space group P4/mcc, lies 11 meV per atom below the crystal."]}, "run_times": {"this_property": ["Our DFT code, r²SCAN single point with Bader charges (6 atoms, 9×9×9 k-mesh): 26 s on 4 vCPUs (Intel Xeon)."]}}